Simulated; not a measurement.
{"material": "amorphous Al₆₂Y₃₈ oxynitride with 25% N", "family": "amorphous high-κ oxides", "design": {"base": "Al", "second": "Y", "second_percent": 38, "third": null, "third_percent": 0, "fourth": null, "fourth_percent": 0, "nitrogen": 25}, "nominal_atomic_percent": {"Al": 26.57, "N": 14.29, "O": 42.86, "Y": 16.29}, "method": "One cell of this glass, which learned potentials quenched from the melt and DFT then relaxed. One cell's values scatter about the glass's. Springs kept the hot anions from pairing. So fast a quench leaves more disorder than a real glass has, and the composition may really crystallise or unmix. VASP then calculated the cells in r²SCAN+rVV10 at one k-point, without spin. A cell counts as relaxed if no force is over 0.15 eV/Å. A learned potential proposes how the ions follow a strain or a field, and directions in which it slides are pinned. That can leave one cell's modulus a fifth too high. The moduli are Voigt's averages, an upper bound. Neighbours are counted within 1.32 times the cation's usual distance to its three nearest anions, and their means are over the cations. The mean bond length averages each kind of bond's median. The formation energy is from the elements' crystals and molecules, whose runs had their own cutoff and k-meshes, with no correction. The electrons' responses are plain r²SCAN's. The spectrum is of independent electrons on a finer mesh, with the empty bands raised by HSE06's shift. Tauc's line is fitted where α is 30,000 to 200,000 per cm, and no gap is given where it ends well below the cells' lowest transitions. The index is at 633 nm, from ε∞ in a finite field, with that spectrum's dispersion.", "check_against_measurements": {"summary": "Against measurements on dense films and bulk glasses of oxides and oxynitrides, this method's mean error, and its root-mean-square error in a change, were: density 1% low and 5% (45 cases); Young's modulus 18% low and 21% (29 cases); index 1% high and 3% (34 cases); dielectric constant κ 3% low and 37% (76 cases); Tauc gap 13% low and 23% (31 cases, and 1 with no value). Over amorphous materials of all sorts, they were 1% high and 2% for 50 bond lengths, and 1% high and 13% for 53 coordination numbers. No formation energy or thermal conductivity was compared.", "properties": {"density": {"bar": "met", "least_change_taken_as_resolved": "12%"}, "Young's modulus": {"bar": "missed, with an error in a change of 21% (23% among films), against a bar of 11% and 64% for predicting no change", "least_change_taken_as_resolved": "26%"}, "refractive index": {"bar": "missed, with an error in a change of 4.1% among films, against a bar of 3.5% and 19% for predicting no change", "least_change_taken_as_resolved": "7%"}, "dielectric constant κ": {"bar": "missed, with an error in a change of 37% (45% among films), against a bar of 15% and 90% for predicting no change", "least_change_taken_as_resolved": "57%"}, "Tauc gap": {"bar": "missed, with an error in a change of 23%, against a bar of 9% and 39% for predicting no change", "least_change_taken_as_resolved": "26%"}, "mean bond length": {"bar": "missed, with an error in a change of 2.7% among films, against a bar of 2% and 22% for predicting no change", "least_change_taken_as_resolved": "4%"}, "mean coordination number": {"bar": "missed, with an error in a change of 13% (15% among films), against a bar of 10% and 69% for predicting no change", "least_change_taken_as_resolved": "17%"}}}, "atoms_in_the_cell": {"Al": 26, "N": 14, "O": 42, "Y": 16}, "density_g_per_cm3": 4.027, "youngs_modulus_gpa": 132.689, "mean_coordination": 5.0, "mean_bond_length_angstrom": 2.075, "formation_energy_ev_per_atom": -2.939, "static_dielectric_constant": 12.551, "refractive_index": 1.938, "tauc_gap_ev": 4.216, "bulk_modulus_gpa": 100.906, "shear_modulus_gpa": 51.798, "electronic_dielectric_constant": 3.637, "hse06_gap_between_levels_at_gamma_ev": 3.756, "failures": [], "structure_from_the_learned_potential": {"cubic_cell_side_angstrom": 10.749, "positions_angstrom": {"Al": [[6.201, 6.154, 7.007], [1.728, 0.944, 9.85], [8.519, 2.342, 4.951], [5.251, 8.928, 6.519], [5.875, 3.05, 7.277], [6.693, 5.967, 2.996], [7.352, 1.59, 9.617], [9.616, 10.337, 9.719], [7.927, 10.208, 1.326], [6.022, 1.656, 1.71], [3.301, 7.555, 3.025], [4.114, 5.916, 1.374], [5.937, 3.09, 4.309], [2.499, 9.207, 7.852], [8.812, 6.999, 5.232], [4.353, 7.135, 9.469], [9.915, 6.27, 9.218], [1.518, 9.514, 2.645], [3.295, 2.842, 2.76], [2.319, 2.892, 7.104], [4.495, 0.804, 8.14], [8.794, 3.777, 7.739], [0.596, 6.724, 3.679], [9.709, 10.243, 4.209], [10.316, 8.839, 6.967], [10.483, 2.744, 9.616]], "N": [[10.504, 6.199, 5.197], [1.209, 2.361, 8.501], [9.079, 0.718, 5.344], [9.498, 10.137, 7.912], [4.226, 1.706, 1.709], [3.92, 10.107, 7.114], [4.966, 6.743, 2.813], [6.638, 2.697, 0.235], [6.241, 1.381, 8.162], [7.558, 5.444, 1.502], [7.906, 10.732, 10.345], [3.32, 9.33, 3.257], [1.368, 8.983, 6.4], [1.74, 10.318, 1.048]], "O": [[6.821, 2.516, 5.722], [7.499, 8.498, 1.37], [9.944, 8.857, 10.666], [10.644, 0.958, 10.3], [10.162, 3.308, 0.562], [9.458, 2.967, 3.592], [6.25, 10.641, 1.923], [7.842, 6.352, 6.516], [0.219, 6.288, 10.66], [9.157, 10.598, 2.517], [8.344, 6.696, 9.881], [5.247, 4.659, 6.691], [0.404, 8.109, 2.615], [4.841, 8.521, 10.446], [9.376, 8.761, 5.341], [9.963, 4.569, 8.771], [4.979, 7.216, 6.075], [4.017, 2.496, 7.56], [9.499, 3.276, 6.214], [3.66, 0.832, 9.752], [6.096, 9.76, 5.196], [5.858, 6.659, 8.683], [2.677, 6.978, 1.38], [6.525, 9.03, 7.711], [2.343, 6.596, 4.204], [7.137, 4.097, 8.173], [1.686, 1.744, 5.855], [4.488, 5.559, 10.445], [2.18, 4.496, 6.24], [1.547, 2.905, 2.991], [2.835, 7.552, 8.636], [1.606, 10.014, 9.106], [4.185, 3.111, 4.269], [0.706, 10.597, 3.787], [0.051, 5.389, 2.659], [6.262, 4.776, 4.173], [10.557, 7.323, 7.974], [6.889, 2.3, 3.096], [3.437, 4.343, 1.756], [8.947, 2.228, 8.714], [7.763, 7.194, 3.758], [1.91, 2.473, 0.308]], "Y": [[9.182, 7.105, 1.346], [4.156, 5.331, 4.968], [3.977, 10.311, 0.967], [7.042, 8.572, 9.714], [4.013, 2.881, 10.599], [1.418, 6.607, 6.626], [10.573, 1.168, 7.027], [6.789, 5.109, 10.131], [1.273, 8.334, 10.591], [0.388, 1.317, 1.789], [0.356, 3.941, 4.634], [8.367, 3.477, 1.794], [2.567, 10.538, 5.21], [1.185, 4.603, 1.069], [7.503, 10.727, 6.754], [6.123, 8.828, 3.303]]}}, "structure_relaxed_by_dft": {"cubic_cell_side_angstrom": 10.725, "positions_angstrom": {"Al": [[6.174, 6.136, 6.992], [1.725, 0.945, 9.866], [8.507, 2.32, 4.923], [5.224, 8.91, 6.496], [5.854, 3.031, 7.263], [6.674, 5.951, 2.992], [7.337, 1.593, 9.593], [9.595, 10.318, 9.714], [7.907, 10.179, 1.323], [6.021, 1.652, 1.716], [3.293, 7.543, 3.012], [4.111, 5.901, 1.376], [5.922, 3.07, 4.306], [2.48, 9.199, 7.827], [8.791, 6.979, 5.22], [4.339, 7.119, 9.454], [9.905, 6.245, 9.192], [1.512, 9.507, 2.625], [3.288, 2.833, 2.759], [2.314, 2.886, 7.088], [4.479, 0.798, 8.124], [8.764, 3.766, 7.706], [0.591, 6.705, 3.67], [9.694, 10.206, 4.198], [10.286, 8.811, 6.949], [10.46, 2.758, 9.586]], "N": [[10.48, 6.183, 5.192], [1.215, 2.371, 8.492], [9.08, 0.705, 5.346], [9.453, 10.09, 7.91], [4.226, 1.696, 1.722], [3.902, 10.089, 7.091], [4.958, 6.735, 2.807], [6.617, 2.696, 0.238], [6.217, 1.373, 8.156], [7.529, 5.436, 1.492], [7.888, 10.718, 10.326], [3.311, 9.321, 3.235], [1.349, 8.994, 6.375], [1.733, 10.326, 1.029]], "O": [[6.813, 2.501, 5.714], [7.479, 8.472, 1.357], [9.921, 8.835, 10.649], [10.611, 0.972, 10.28], [10.14, 3.321, 0.551], [9.469, 2.913, 3.562], [6.244, 10.62, 1.927], [7.817, 6.34, 6.506], [0.246, 6.271, 10.618], [9.136, 10.561, 2.514], [8.339, 6.67, 9.858], [5.228, 4.641, 6.677], [0.407, 8.095, 2.61], [4.84, 8.501, 10.435], [9.351, 8.732, 5.328], [9.941, 4.55, 8.738], [4.948, 7.196, 6.065], [4.007, 2.476, 7.518], [9.468, 3.274, 6.182], [3.646, 0.834, 9.733], [6.063, 9.747, 5.171], [5.841, 6.643, 8.665], [2.672, 6.961, 1.37], [6.491, 9.012, 7.69], [2.336, 6.579, 4.189], [7.111, 4.077, 8.157], [1.664, 1.758, 5.829], [4.466, 5.537, 10.419], [2.175, 4.487, 6.224], [1.543, 2.905, 2.985], [2.82, 7.551, 8.625], [1.586, 10.013, 9.074], [4.171, 3.082, 4.274], [0.709, 10.58, 3.777], [0.029, 5.381, 2.65], [6.245, 4.755, 4.16], [10.547, 7.308, 7.961], [6.893, 2.287, 3.103], [3.44, 4.334, 1.768], [8.924, 2.223, 8.686], [7.757, 7.169, 3.743], [1.918, 2.471, 0.326]], "Y": [[9.171, 7.096, 1.354], [4.133, 5.301, 4.952], [3.971, 10.287, 0.976], [7.053, 8.548, 9.677], [4.02, 2.884, 10.576], [1.426, 6.598, 6.605], [10.56, 1.14, 7.037], [6.773, 5.092, 10.107], [1.274, 8.315, 10.551], [0.363, 1.344, 1.806], [0.362, 3.915, 4.644], [8.352, 3.48, 1.794], [2.572, 10.543, 5.182], [1.194, 4.603, 1.071], [7.482, 10.701, 6.736], [6.111, 8.806, 3.287]]}}, "run_times": ["melt and quench on the learned potential PET-MAD-S 1.6 (with VASP's single points, to correct its pressure), 6 runs (98 atoms): 4,514 to 5,717 s each on 4 vCPUs (AMD EPYC).", "r²SCAN+rVV10 relaxation in VASP, 6 runs (98 atoms): 278 to 652 s each on 16 vCPUs (AMD EPYC).", "r²SCAN response to a field in VASP, 4 runs (98 atoms): 644 to 2,643 s each on 16 vCPUs (AMD EPYC, Intel Xeon).", "r²SCAN+rVV10 force constants in VASP, 4 runs (98 atoms): 417 to 666 s each on 16 vCPUs (AMD EPYC, Intel Xeon).", "r²SCAN+rVV10 elastic constants in VASP, 6 runs (98 atoms): 696 to 987 s each on 16 vCPUs (AMD EPYC).", "HSE06 levels in VASP, 4 runs (98 atoms): 194 to 229 s each on 16 vCPUs (AMD EPYC).", "r²SCAN optical spectrum in VASP, 4 runs (98 atoms): 600 to 851 s each on 16 vCPUs (AMD EPYC, Intel Xeon)."]}